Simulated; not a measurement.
{"subject": "Diffusion of one W adatom on one layer of pseudomorphic Pt on Ir(111)", "series": ["Adatoms on one layer of pseudomorphic Pt on Ir(111), in which the adatom changes", "W adatoms on Ir(111), with a pseudomorphic cap beneath them, in which the cap changes"], "substrate": "The cell has Ir₄₈Pt₁₆ and one adatom, in 10.84 × 10.84 Å at 60°, and is 22.1 Å high. It was cut from the fcc crystal (a = 3.834 Å in r²SCAN+rVV10), with close-packed rows along x, and its lowest 32 atoms are held. The added element's arrangement is a chosen model, begun on the sites that continue the metal's own stacking, and wasn't compared with others, such as mixed, clustered or misfitted ones. The clean slab was relaxed in each semilocal method, also from one random shake, which found nothing lower by over 0.02 eV. No other reconstruction was tried, whatever the real face does.", "method": {"r²SCAN+rVV10": "Plane-wave PAW in the DFT code, with a cutoff of 570 eV (the middle of a smooth one), 3 × 3 k-points centred on Γ, Gaussian smearing of 0.15 eV extrapolated to zero, and a dipole correction. Spin is collinear, with a free moment. Each site and saddle is converged to 0.03 eV/Å on DFT's own forces, and each saddle's DFT curvature along its path is negative or nearly zero, unless a doubt says otherwise. Forces had an SCF tolerance of 1e-6 eV an atom, which is looser than the default. Each energy had the default, and the program's search for lower electronic states.", "PBEsol": "Converged in the same way at its own lattice constant (-0.1%), with a cutoff of 420 eV. Its points began at r²SCAN+rVV10's, and it had no search of its own for other sites or paths.", "RPBE": "Converged in the same way at its own lattice constant (+1.4%), with a cutoff of 420 eV. Its points began at r²SCAN+rVV10's, and it had no search of its own for other sites or paths.", "search": "The learned potential PET-MAD-S v1.6.0, corrected to this case's 28 r²SCAN+rVV10 points, proposed the structures. From 6 unlike places it found 2 sites and traced 1 path between sites, and 4 exchanges with one surface atom, of which DFT followed the lowest if it came within about 0.6 eV of the hops. Every energy here is DFT's, but which sites a saddle joins, and the stability of each point in other directions, rest on that corrected potential.", "left_out": "The energies have no zero-point or thermal part, and no spin–orbit coupling. The cell is neutral, and the surface has no defects but those named."}, "known_errors": ["No measurement on a strained, capped, alloyed or partly covered metal was compared. Against 87 measured barriers on flat faces, mostly of metals, r²SCAN+rVV10's median error is 26% (0.08 eV), more often too high than too low, which misses our mark of 20%. Between cases that share an adatom or a substrate and differ by over 0.1 eV, it has the right order in 169 of 186 pairs, with a mean error of 47% of the mean difference. The measurements have errors too, and those of different laboratories sometimes differ severalfold. On the 67 that all three have, the median errors are 25% in r²SCAN+rVV10, 26% in PBEsol and 19% in RPBE.", "Against 26 measured adsorption energies of metal atoms, nearly all on metals, r²SCAN+rVV10's median error is 26% (0.53 eV; always guessing the measured median gives 15%), and it binds too strongly in 21. That misses our mark of 10%.", "A harder search from other starts, begun on another potential, was made for 24 random cases of this sort. It changed none of 31 barriers by over 0.03 eV, and 2 more had a value in only one of the searches. Rearranged structures are only met by chance, and it met one over 0.1 eV below the usual search's lowest in 1 of those cases. In one its lowest site was 1.6 eV (20%) higher.", "In 15 random cases on flat metals, two more layers with a finer k-mesh and more vacuum changed barriers by a mean of 0.01 eV (2% of their mean size) and at most 0.03 eV, and adsorption energies by a mean of 0.04 eV (1% or less of their mean size) and at most 0.14 eV. In 1 case the larger cell gave no barrier. In one more the two cells' lowest sites were unlike structures, 2.8 eV apart.", "In 11 random cases on flat metals, a wider cell changed barriers by a mean of 0.01 eV (3% of their mean size) and at most 0.07 eV, and adsorption energies by a mean of 0.04 eV (1% of their mean size) and at most 0.11 eV. In one more the two cells' lowest sites were unlike structures, 1.1 eV apart."], "meanings": "An adsorption energy is from the clean slab and the free atom, and is negative where the atom binds. A barrier for hopping is the highest saddle on the lowest route that was found from the adatom's lowest site to a copy of it, less that site's energy. A structure counts as rearranged, and not as a site, if an atom of the slab has left its place, or if the adatom lies over 2 Å below where it would touch the slab from above (by covalent radii). In an exchange the adatom takes a surface atom's place, and that atom becomes the adatom. Its barrier also counts from the lowest site.", "energies_eV": {"barrier for hopping, in the easiest direction": {"r²SCAN+rVV10": 0.295, "PBEsol": 0.354, "RPBE": 0.286}, "barrier for exchange with a surface atom": {"r²SCAN+rVV10": 0.675, "PBEsol": 1.002, "RPBE": 0.566}, "adsorption energy": {"r²SCAN+rVV10": -4.702, "PBEsol": -5.642, "RPBE": -4.279}, "energy after an exchange, from the adatom's lowest site": {"r²SCAN+rVV10": -3.217}}, "agreement_between_methods": ["The barrier for hopping spans 0.068 eV among these 3 methods, or 22% of their mean size.", "The adsorption energy spans 1.363 eV among these 3 methods, or 28% of their mean size.", "Of the easiest hop and exchange, the easiest hop is lower in r²SCAN+rVV10, PBEsol and RPBE.", "They agree on the sign of each energy that more than one of them gives."], "rates_per_second": {"about": "At 25, 100, 250 and 400 °C, for crossing one copy of that saddle from the site that its barrier counts from, by transition-state theory with no tunnelling or recrossing. The prefactors haven't been checked against measurements, and an error of 0.1 eV in a barrier changes a rate 49-fold at 25 °C and 5.6-fold at 400 °C.", "hopping, in the easiest direction": {"prefactor": "6.2e12, 7.8e12, 1.1e13, 1.4e13 (assumed to be kT/h, so these rates may be tenfold off or more)", "r²SCAN+rVV10": "6.4e7, 8.1e8, 1.6e10, 8.7e10", "PBEsol": "6.4e6, 1.3e8, 4.2e9, 3.1e10", "RPBE": "9.1e7, 1.1e9, 1.9e10, 1.0e11", "fastest_over_slowest": "14, 8.3, 4.5, 3.2"}, "exchange with a surface atom": {"prefactor": "6.2e12, 7.8e12, 1.1e13, 1.4e13 (assumed to be kT/h, so these rates may be tenfold off or more)", "r²SCAN+rVV10": "2.4e1, 5.9e3, 3.4e6, 1.2e8", "PBEsol": "7.2e-5, 2.3e-1, 2.4e3, 4.4e5", "RPBE": "1.7e3, 1.8e5, 3.8e7, 8.1e8", "fastest_over_slowest": "2.3e7, 7.7e5, 1.6e4, 1.8e3"}}, "routes_in_r²SCAN+rVV10": {"barrier for hopping, in the easiest direction": "Routes of this height span the whole plane. On the corrected potential one of them has 2 moves, of 1.6 and 1.6 Å, and advances by (1.4, -2.3) Å.", "barrier for exchange with a surface atom": "On the corrected potential the Pt atom that is pushed out ends 2.8 Å from where the adatom was."}, "sites_and_saddles_in_r²SCAN+rVV10": {"lowest site": {"place": "an hcp hollow (above an atom of the second layer)", "nearest_neighbours_A": "3 Pt at 2.36", "height_over_the_clean_slab's_outermost_atom_A": 1.72, "most_displaced_atom_of_the_slab": "Pt, by 0.16 Å", "adatom's_Bader_charge_e": 0.98, "adatom's_Hirshfeld_moment_muB": 0.79, "cell's_moment_muB": 0.62, "change_in_the_work_function_eV": -0.78, "atoms_around_the_adatom_A": "W 0.00 0.00 0.00; Pt -1.48 0.85 -1.64; Pt 0.00 -1.70 -1.64; Pt 1.48 0.85 -1.64; Pt 2.73 -1.57 -1.71; Pt 0.00 3.15 -1.71; Pt -2.73 -1.57 -1.71; Ir 0.00 0.00 -4.00"}, "saddle of the hop": {"energy_over_the_lowest_site_eV": 0.295, "place": "a bridge", "nearest_neighbours_A": "2 Pt at 2.34, 1 Pt at 2.58, 1 Pt at 2.80", "height_over_the_clean_slab's_outermost_atom_A": 1.73, "most_displaced_atom_of_the_slab": "Pt, by 0.33 Å", "adatom's_Bader_charge_e": 0.98, "adatom's_Hirshfeld_moment_muB": 0.82, "cell's_moment_muB": 1.0, "change_in_the_work_function_eV": -0.77, "adatom's_rough_share_of_the_motion_along_the_path": 0.77, "atoms_around_the_adatom_A": "W 0.00 0.00 0.00; Pt 0.86 -1.30 -1.74; Pt -0.70 1.39 -1.74; Pt -1.86 -1.08 -1.41; Pt 2.03 1.17 -1.54; Pt -0.60 -3.53 -1.74; Pt -3.36 1.25 -1.74; Pt 0.78 3.62 -1.74; Pt 3.53 -1.14 -1.74; Ir 0.78 0.45 -4.03"}, "saddle of the exchange": {"energy_over_the_lowest_site_eV": 0.675, "nearest_neighbours_A": "1 Pt at 2.28, 2 Pt at 2.35", "height_over_the_clean_slab's_outermost_atom_A": 1.62, "most_displaced_atom_of_the_slab": "Pt, by 1.72 Å, with its neighbours 1 W at 2.28 Å", "adatom's_Bader_charge_e": 1.14, "adatom's_Hirshfeld_moment_muB": 0.91, "cell's_moment_muB": 0.69, "change_in_the_work_function_eV": -0.36, "adatom's_rough_share_of_the_motion_along_the_path": 0.26, "atoms_around_the_adatom_A": "W 0.00 0.00 0.00; Pt 0.02 -2.28 -0.10; Pt -1.45 0.91 -1.61; Pt 1.46 0.92 -1.61; Pt 2.64 -1.49 -1.61; Pt -2.65 -1.49 -1.61; Pt 0.00 3.24 -1.63; Ir 0.00 0.08 -3.89"}, "end of the exchange": {"energy_over_the_lowest_site_eV": -3.217, "nearest_neighbours_A": "1 Pt at 2.42, 2 Pt at 2.65, 2 Ir at 2.67, 2 Pt at 2.69, 1 Ir at 2.70, 2 Pt at 2.75", "height_over_the_clean_slab's_outermost_atom_A": -0.06, "most_displaced_atom_of_the_slab": "Pt, by 2.36 Å, with its neighbours 1 W at 2.42 Å", "place": "in the place of the atom that it pushed out", "adatom's_Bader_charge_e": 1.46, "adatom's_Hirshfeld_moment_muB": 0.0, "change_in_the_work_function_eV": -0.41, "atoms_around_the_adatom_A": "W 0.00 0.00 0.00; Pt 0.00 -1.27 2.05; Pt 1.34 2.29 0.07; Pt -1.34 2.29 0.07; Ir -1.33 -0.77 -2.18; Ir 1.33 -0.77 -2.18; Pt -2.69 -0.02 0.07; Pt 2.69 -0.02 0.07; Ir 0.00 1.55 -2.21; Pt 1.38 -2.38 0.06; Pt -1.38 -2.38 0.06; Ir -2.72 1.56 -2.24; Ir 2.72 1.56 -2.24; Ir 0.00 -3.16 -2.24"}, "other site 1": {"energy_over_the_lowest_site_eV": 0.004, "place": "an fcc hollow (above no atom of the second layer)", "nearest_neighbours_A": "3 Pt at 2.34", "height_over_the_clean_slab's_outermost_atom_A": 1.74, "most_displaced_atom_of_the_slab": "Pt, by 0.21 Å", "adatom's_Bader_charge_e": 1.0, "adatom's_Hirshfeld_moment_muB": 0.0, "change_in_the_work_function_eV": -0.98, "atoms_around_the_adatom_A": "W 0.00 0.00 0.00; Pt 0.00 1.72 -1.59; Pt -1.49 -0.86 -1.59; Pt 1.49 -0.86 -1.59; Pt 2.72 1.57 -1.74; Pt 0.00 -3.14 -1.74; Pt -2.72 1.57 -1.74"}}, "clean_surface": {"work_function_eV": {"r²SCAN+rVV10": 5.59, "PBEsol": 5.6, "RPBE": 5.33}, "top_layer's_d_band_centre_from_the_Fermi_level_eV": {"r²SCAN+rVV10": {"Pt": -2.83}}}, "free_atom": {"moment_muB": {"r²SCAN+rVV10": 6.0, "PBEsol": 6.0, "RPBE": 6.0}, "note": "Each is that method's lowest state, while the real atom has 4 unpaired electrons (by ASE's table)."}, "run_times": ["r²SCAN+rVV10 relaxation of a bulk metal in the DFT code (1 atoms): 12 s on 8 vCPUs (AMD EPYC).", "r²SCAN+rVV10 relaxation of a clean slab (64 atoms): 517 s on 16 vCPUs (AMD EPYC).", "search for sites and paths on the learned potential PET-MAD-S v1.6.0 (65 atoms): 148 s on 8 vCPUs (AMD EPYC).", "r²SCAN+rVV10 single points that steer the search in the DFT code, 6 runs (65 atoms): 160 to 473 s each on 16 vCPUs (AMD EPYC, AMD EPYC 9755).", "search for sites and paths on the learned potential PET-MAD-S v1.6.0, corrected to the DFT points so far, 5 runs (65 atoms): 127 to 198 s each on 8 vCPUs (AMD EPYC, Intel Xeon).", "r²SCAN+rVV10 points that settle a minimum, and its search for lower states, in the DFT code, 4 runs (65 atoms): 776 to 1,976 s each on 16 vCPUs (AMD EPYC, Intel Xeon).", "r²SCAN+rVV10 points that settle a saddle, and its search for lower states, in the DFT code, 3 runs (65 atoms): 796 to 2,077 s each on 16 vCPUs (AMD EPYC, Intel Xeon).", "r²SCAN+rVV10 single point of a clean slab, with the search for lower states, in the DFT code (64 atoms): 705 s on 16 vCPUs (AMD EPYC).", "r²SCAN+rVV10 states of a free atom in the DFT code (1 atoms): 43 s on 8 vCPUs (AMD EPYC).", "r²SCAN+rVV10 single points for the adatom's vibrations in the DFT code, 2 runs (65 atoms): 385 to 1,041 s each on 16 vCPUs (Intel Xeon).", "PBEsol relaxation of a bulk metal in the DFT code (1 atoms): 8 s on 8 vCPUs (AMD EPYC).", "PBEsol relaxation of a clean slab, 2 runs (64 atoms): 18 to 175 s each on 16 vCPUs (AMD EPYC).", "PBEsol single point of a clean slab, with the search for lower states, in the DFT code (64 atoms): 294 s on 16 vCPUs (AMD EPYC).", "PBEsol states of a free atom in the DFT code (1 atoms): 13 s on 8 vCPUs (AMD EPYC).", "PBEsol points that settle a saddle, and its search for lower states, in the DFT code, 2 runs (65 atoms): 518 to 571 s each on 16 vCPUs (AMD EPYC).", "PBEsol points that settle a minimum, and its search for lower states, in the DFT code, 2 runs (65 atoms): 341 to 1,029 s each on 16 vCPUs (AMD EPYC).", "RPBE relaxation of a bulk metal in the DFT code (1 atoms): 9 s on 8 vCPUs (AMD EPYC).", "RPBE relaxation of a clean slab, 2 runs (64 atoms): 16 to 211 s each on 16 vCPUs (AMD EPYC).", "RPBE single point of a clean slab, with the search for lower states, in the DFT code (64 atoms): 205 s on 16 vCPUs (AMD EPYC).", "RPBE states of a free atom in the DFT code (1 atoms): 13 s on 8 vCPUs (AMD EPYC).", "RPBE points that settle a saddle, and its search for lower states, in the DFT code, 2 runs (65 atoms): 697 to 1,026 s each on 16 vCPUs (Intel Xeon).", "RPBE points that settle a minimum, and its search for lower states, in the DFT code, 2 runs (65 atoms): 956 to 1,993 s each on 16 vCPUs (Intel Xeon)."]}